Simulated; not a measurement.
{"material": "amorphous SiO₂/largely crystalline HfO₂ with an oxide layer of 75% Dy and 25% La", "family": "dipole layers between amorphous silica and largely crystalline hafnia", "design": {"dopant": "La", "codopant": "Dy", "share": 75}, "added_cations_1e14_per_cm2": {"Dy": 5.44, "La": 1.81}, "method": "Learned potentials made this structure. NEP89 quenched the two films, and PET-MAD relaxed them, and then, with every mass set to 25 u, melted the middle of the stack at 5000 K, held it at 3200 K for 4.5 ps, cooled it to 1400 K in 9 ps and then to 100 K, and relaxed it. r²SCAN in our DFT code at 500 eV (PAW, Γ point, dipole correction) then relaxed it for up to 12 steps, towards 0.12 eV/Å. Atoms tagged 0 stayed where the potentials put them, and those tagged 2 moved as one body. The undoped stacks' and crystalline oxides' values were calculated beforehand in our DFT code, with the same PAW files. A threshold shift is the vacuum step of a blank, which is the same stack with a layer of HfO₂, less this stack's. The learned potential is poor for open 4f shells, so it melted Y in place of Dy, and only the DFT relaxation tells the two apart. There Dy is trivalent, with its 4f electrons held in the core, so their levels are left out of the gap.", "check_against_measurements": "This method missed its check: for six elements, differences between mean shifts were 0.32 V off, where 0.25 was allowed and predicting no change gives 0.44. That supports a large change's direction, and not its size. The other quantities are unchecked. Measured with Dy alone, in other stacks: about −0.25 V from a 1 nm cap, of which an unknown share reached the interface (Van Elshocht et al., Journal of Vacuum Science and Technology B 27, 209, 2009).", "limits": "There is no silicon channel, gate metal or fixed charge, and the layer was put at the interface by hand. The potentials have no explicit long-range electrostatics. PET-MAD's energies favour large dipoles more than r²SCAN's do, so it probably exaggerates differences between layers. The slab's free faces can set its gap. The melt's height is fixed by an assumed volume for each oxide, which the added thickness mostly repeats.", "note": "This is one small glass. Its step scatters from glass to glass by 0.6 to 1.2 V, depending on the layer, so only the mean of many is a prediction. A state's shares are as our DFT code divides it among the atoms, and another division would give other shares.", "caution": "Some of these results are doubtful; see the notes after them.", "zero_of_the_shifts": "The blank only adds HfO₂ to HfO₂, which should shift nothing, yet its vacuum step lies 0.26 ± 0.05 V from that of the stack with no layer, for an unknown cause. So the zero of these shifts is unsure by about that much, and those from the blank were mostly more negative than the measured ones.", "threshold_shift_of_all_cells_V": {"mean": -0.403, "standard_error": 0.076, "cells": 128, "mean_from_the_stack_with_no_layer": -0.138}, "r2SCAN": {"vacuum_step_hafnia_less_silica_eV": -1.673, "slab_gap_eV": 4.327, "highest_filled_state_shares": {"Si": 0.01, "O": 0.95, "Hf": 0.02, "Dy": 0.01, "La": 0.01}, "lowest_empty_state_shares": {"Si": 0.0, "O": 0.41, "Hf": 0.45, "Dy": 0.01, "La": 0.12}, "threshold_shift_V": 0.068, "largest_force_left_eV_per_angstrom": 0.069, "dopants": {"Dy": {"effective_coordination_number": 5.3, "oxygen_bond_angstrom": 2.256, "share_of_its_oxygens_on_Si": 0.46, "share_of_its_oxygens_on_Hf": 0.61}, "La": {"effective_coordination_number": 4.13, "oxygen_bond_angstrom": 2.332, "share_of_its_oxygens_on_Si": 0.38, "share_of_its_oxygens_on_Hf": 0.5}}, "Si_O_Si_bridges": 40, "oxygens_on_one_Si": 17, "O_O_bonds": 0}, "structure_from_the_learned_potentials": {"cell_angstrom": [10.5, 10.5, 30.0], "elements": "Si Si O O Si O O Si O Si Si Si O O O O Si Si O O O O Si O O O O O Si O Si O O O O O Si O Si O Si O O O O O O O O O Si O Si Si Si Si O Si O O O O O Si Si O O O O O O Si O Hf O Hf O O O O O O O O O Hf O Hf Hf O O O O O O Hf Hf O Hf Hf O O O O O O Hf Hf O Hf Hf Hf O O Hf O Hf O O Hf O Hf O O Hf Hf O Hf O O O O O O Hf O O O O Hf O Hf O O Dy O O La O O Dy O O O Dy O Dy O La O Dy O Dy O", "tags": "01100001000110100010110101011010010101101011100000010111000111101101010122212111112121121221121211112112222111212221222222221211222111221122111111111111111111111111", "positions_angstrom": [[4.136, 7.156, 6.674], [1.686, 0.409, 15.77], [8.584, 1.929, 11.206], [8.192, 3.64, 8.993], [0.783, 10.255, 6.326], [3.46, 0.611, 9.358], [5.888, 6.121, 8.893], [3.956, 8.29, 12.14], [10.328, 5.417, 8.271], [1.398, 2.364, 6.82], [1.23, 7.497, 6.246], [10.487, 6.509, 13.55], [9.206, 9.744, 11.411], [1.045, 3.868, 6.396], [2.348, 3.126, 9.815], [9.166, 0.664, 9.192], [3.33, 0.616, 7.751], [4.938, 7.411, 9.29], [9.273, 5.658, 14.193], [4.761, 0.127, 7.212], [1.038, 5.45, 12.806], [6.122, 5.102, 13.628], [5.347, 4.935, 7.871], [2.194, 3.55, 20.104], [4.253, 4.158, 8.78], [0.362, 10.048, 16.167], [7.31, 9.97, 7.427], [1.307, 6.322, 10.2], [9.031, 8.1, 11.221], [4.71, 5.647, 6.555], [8.8, 3.463, 10.503], [0.608, 2.029, 8.201], [0.932, 1.259, 5.691], [3.802, 2.061, 11.438], [3.703, 7.352, 8.233], [4.688, 7.364, 10.883], [5.804, 9.42, 7.496], [5.388, 3.855, 10.964], [3.852, 1.672, 17.08], [8.168, 1.87, 7.046], [0.924, 2.461, 9.769], [9.794, 10.191, 6.923], [0.588, 1.167, 10.747], [1.997, 0.24, 20.043], [2.606, 7.397, 12.217], [0.265, 6.257, 5.802], [1.03, 7.616, 7.875], [5.348, 8.243, 6.428], [2.071, 10.156, 7.345], [5.714, 8.797, 8.999], [7.937, 3.423, 7.419], [10.392, 3.595, 10.337], [8.584, 0.428, 7.67], [4.237, 0.578, 10.775], [3.826, 3.69, 10.356], [2.014, 6.003, 11.614], [6.418, 3.913, 7.242], [10.377, 4.962, 6.709], [2.784, 7.264, 5.818], [3.648, 9.79, 11.6], [4.392, 1.886, 18.625], [8.031, 4.353, 11.59], [0.734, 7.396, 14.646], [0.256, 6.779, 9.04], [9.533, 0.644, 10.724], [7.561, 7.546, 11.372], [2.973, 2.084, 7.122], [9.614, 7.676, 9.73], [0.846, 8.879, 5.475], [3.17, 4.846, 11.442], [8.918, 4.305, 6.464], [0.434, 0.25, 19.631], [3.519, 0.296, 24.461], [10.139, 7.294, 22.997], [6.005, 2.044, 22.697], [8.427, 5.529, 20.373], [6.002, 5.543, 22.704], [2.149, 7.261, 20.632], [5.922, 7.293, 16.843], [7.359, 7.331, 20.512], [10.433, 7.511, 17.227], [7.434, 0.415, 20.393], [0.753, 9.042, 22.705], [7.27, 5.636, 18.612], [0.751, 5.544, 22.71], [0.693, 7.22, 19.13], [10.149, 9.437, 18.984], [2.226, 2.045, 24.089], [5.971, 0.281, 18.951], [8.767, 3.793, 24.466], [8.728, 2.049, 22.502], [7.115, 1.683, 17.875], [10.319, 1.651, 19.065], [3.481, 2.051, 22.505], [9.356, 3.583, 17.292], [10.138, 3.794, 22.994], [3.524, 2.174, 20.455], [2.277, 1.211, 17.116], [7.764, 4.394, 14.357], [8.741, 2.054, 20.461], [6.003, 9.043, 22.702], [1.906, 5.624, 18.643], [9.894, 3.74, 20.879], [3.479, 9.042, 22.508], [3.517, 3.793, 24.464], [8.725, 5.543, 22.509], [2.225, 5.542, 24.094], [3.306, 8.901, 20.147], [3.348, 7.127, 15.896], [8.512, 9.016, 20.397], [2.224, 9.042, 24.092], [1.656, 8.098, 16.247], [8.767, 0.296, 24.456], [8.766, 7.294, 24.467], [7.474, 9.042, 24.09], [9.881, 7.454, 20.818], [10.142, 0.294, 22.989], [6.326, 3.792, 24.515], [3.476, 5.543, 22.507], [7.476, 2.045, 24.086], [3.516, 7.293, 24.462], [4.891, 0.294, 22.991], [6.328, 0.296, 24.515], [1.076, 3.792, 24.521], [3.301, 5.506, 20.23], [7.474, 5.542, 24.092], [7.426, 9.098, 18.593], [7.579, 3.717, 17.865], [1.078, 0.295, 24.515], [1.076, 7.296, 24.525], [6.326, 7.294, 24.518], [2.2, 8.486, 18.379], [4.837, 9.075, 18.789], [9.954, 0.225, 20.974], [4.888, 3.793, 22.99], [8.728, 9.04, 22.507], [4.604, 3.794, 20.888], [1.661, 1.428, 14.544], [0.754, 2.046, 22.702], [4.888, 7.292, 22.991], [7.55, 3.552, 19.971], [5.976, 7.254, 18.906], [6.751, 3.997, 16.072], [9.858, 5.632, 19.091], [6.347, 5.813, 11.595], [5.198, 1.656, 13.866], [4.654, 7.303, 20.718], [4.619, 5.395, 16.407], [4.659, 0.315, 20.724], [7.257, 9.821, 15.629], [6.692, 1.383, 15.502], [3.935, 2.993, 16.151], [7.811, 2.504, 13.932], [4.856, 8.242, 13.443], [6.41, 2.221, 12.077], [2.764, 9.691, 15.516], [0.52, 3.874, 18.714], [4.588, 5.716, 18.704], [3.251, 2.676, 13.683], [4.915, 0.484, 16.676], [4.974, 8.84, 15.562], [10.002, 7.474, 12.348], [8.934, 9.106, 16.856], [5.827, 0.622, 10.783]]}, "structure_after_r2SCAN": {"cell_angstrom": [10.5, 10.5, 30.0], "elements": "Si Si O O Si O O Si O Si Si Si O O O O Si Si O O O O Si O O O O O Si O Si O O O O O Si O Si O Si O O O O O O O O O Si O Si Si Si Si O Si O O O O O Si Si O O O O O O Si O Hf O Hf O O O O O O O O O Hf O Hf Hf O O O O O O Hf Hf O Hf Hf O O O O O O Hf Hf O Hf Hf Hf O O Hf O Hf O O Hf O Hf O O Hf Hf O Hf O O O O O O Hf O O O O Hf O Hf O O Dy O O La O O Dy O O O Dy O Dy O La O Dy O Dy O", "tags": "01100001000110100010110101011010010101101011100000010111000111101101010122212111112121121221121211112112222111212221222222221211222111221122111111111111111111111111", "positions_angstrom": [[4.136, 7.156, 6.674], [1.626, 0.5, 15.646], [8.57, 1.933, 11.187], [8.192, 3.64, 8.993], [0.783, 10.255, 6.326], [3.46, 0.611, 9.358], [5.888, 6.121, 8.893], [3.941, 8.298, 12.124], [10.328, 5.417, 8.271], [1.398, 2.364, 6.82], [1.23, 7.497, 6.246], [10.514, 6.483, 13.507], [9.213, 9.744, 11.414], [1.045, 3.868, 6.396], [2.34, 3.135, 9.822], [9.166, 0.664, 9.192], [3.33, 0.616, 7.751], [4.938, 7.411, 9.29], [9.325, 5.624, 14.174], [4.761, 0.127, 7.212], [1.054, 5.416, 12.765], [6.126, 5.189, 13.61], [5.347, 4.935, 7.871], [2.196, 3.607, 19.961], [4.253, 4.158, 8.78], [0.313, 10.13, 16.051], [7.31, 9.97, 7.427], [1.328, 6.318, 10.18], [9.033, 8.104, 11.212], [4.71, 5.647, 6.555], [8.796, 3.466, 10.503], [0.608, 2.029, 8.201], [0.932, 1.259, 5.691], [3.826, 2.069, 11.397], [3.703, 7.352, 8.233], [4.678, 7.374, 10.876], [5.804, 9.42, 7.496], [5.407, 3.852, 10.936], [3.805, 1.758, 16.953], [8.168, 1.87, 7.046], [0.916, 2.471, 9.765], [9.794, 10.191, 6.923], [0.583, 1.175, 10.742], [1.991, 0.268, 19.909], [2.614, 7.374, 12.22], [0.265, 6.257, 5.802], [1.03, 7.616, 7.875], [5.348, 8.243, 6.428], [2.071, 10.156, 7.345], [5.714, 8.797, 8.999], [7.937, 3.423, 7.419], [10.387, 3.604, 10.346], [8.584, 0.428, 7.67], [4.221, 0.558, 10.772], [3.836, 3.675, 10.341], [2.032, 5.993, 11.588], [6.418, 3.913, 7.242], [10.377, 4.962, 6.709], [2.784, 7.264, 5.818], [3.585, 9.783, 11.577], [4.366, 1.934, 18.488], [8.032, 4.371, 11.597], [0.785, 7.374, 14.572], [0.256, 6.779, 9.04], [9.529, 0.647, 10.723], [7.561, 7.552, 11.36], [2.973, 2.084, 7.122], [9.617, 7.679, 9.725], [0.846, 8.879, 5.475], [3.202, 4.846, 11.433], [8.918, 4.305, 6.464], [0.433, 0.291, 19.478], [3.517, 0.337, 24.303], [10.137, 7.334, 22.839], [6.003, 2.085, 22.539], [8.43, 5.576, 20.22], [6.0, 5.584, 22.546], [2.159, 7.304, 20.473], [5.984, 7.362, 16.691], [7.367, 7.378, 20.357], [10.421, 7.581, 17.097], [7.445, 0.462, 20.257], [0.752, 9.083, 22.547], [7.269, 5.676, 18.47], [0.749, 5.585, 22.552], [0.688, 7.247, 18.981], [10.137, 9.492, 18.838], [2.224, 2.085, 23.931], [5.967, 0.318, 18.839], [8.765, 3.833, 24.308], [8.726, 2.09, 22.343], [7.061, 1.733, 17.764], [10.338, 1.694, 18.915], [3.479, 2.092, 22.347], [9.315, 3.581, 17.197], [10.136, 3.834, 22.836], [3.51, 2.232, 20.307], [2.236, 1.283, 16.996], [7.789, 4.394, 14.227], [8.751, 2.102, 20.303], [6.002, 9.084, 22.544], [1.899, 5.667, 18.489], [9.909, 3.776, 20.715], [3.477, 9.082, 22.35], [3.515, 3.834, 24.305], [8.723, 5.584, 22.351], [2.223, 5.583, 23.936], [3.305, 8.945, 19.977], [3.374, 7.254, 15.831], [8.517, 9.061, 20.248], [2.222, 9.083, 23.934], [1.664, 8.194, 16.134], [8.765, 0.337, 24.298], [8.764, 7.334, 24.309], [7.472, 9.083, 23.932], [9.885, 7.495, 20.666], [10.14, 0.335, 22.83], [6.324, 3.833, 24.357], [3.474, 5.584, 22.349], [7.474, 2.085, 23.928], [3.514, 7.334, 24.304], [4.89, 0.335, 22.833], [6.326, 0.336, 24.357], [1.074, 3.833, 24.363], [3.318, 5.549, 20.039], [7.472, 5.583, 23.934], [7.422, 9.154, 18.461], [7.548, 3.758, 17.75], [1.077, 0.335, 24.357], [1.074, 7.336, 24.367], [6.324, 7.335, 24.36], [2.19, 8.549, 18.238], [4.828, 9.125, 18.602], [9.962, 0.276, 20.823], [4.886, 3.834, 22.832], [8.726, 9.08, 22.349], [4.612, 3.836, 20.723], [1.563, 1.566, 14.459], [0.752, 2.086, 22.544], [4.886, 7.332, 22.833], [7.551, 3.603, 19.857], [5.98, 7.292, 18.752], [6.759, 3.989, 15.934], [9.858, 5.666, 18.938], [6.326, 5.831, 11.564], [5.153, 1.762, 13.81], [4.662, 7.342, 20.545], [4.71, 5.506, 16.138], [4.664, 0.358, 20.577], [7.194, 9.902, 15.546], [6.659, 1.472, 15.42], [3.876, 3.104, 16.058], [7.804, 2.507, 13.828], [4.861, 8.286, 13.409], [6.378, 2.203, 12.025], [2.708, 9.797, 15.349], [0.524, 3.912, 18.558], [4.589, 5.769, 18.498], [3.184, 2.783, 13.604], [4.849, 0.581, 16.506], [4.98, 8.956, 15.5], [10.003, 7.455, 12.324], [8.905, 9.16, 16.713], [5.808, 0.554, 10.802]]}, "notes_on_the_results": {"known_limit": "Where our DFT code holds a lanthanide's 4f shell in the core, it uses pslibrary's PAW files with an added f projector. That projector was set by agreement with VASP, so a repeat in VASP isn't wholly independent. "}, "run_times": ["melt and quench of 2 cells with the learned potential PET-MAD, 64 runs (164 atoms): 2,496 to 7,906 s each on 4 vCPUs (AMD EPYC, Intel Xeon).", "r²SCAN relaxation in our DFT code, 128 runs (164 atoms): 144 to 1,318 s each on 16 vCPUs (AMD EPYC, Intel Xeon).", "HSE06 single point in our DFT code, 4 runs (164 atoms): 440 to 667 s each on 16 vCPUs (AMD EPYC)."]}